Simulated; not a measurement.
{"formula": "ZnAl2TeSe3", "space_group": "P1", "property": "spin–orbit splittings at the band edges", "method": {"name": "r²SCAN with spin–orbit coupling", "program": "dft", "known_error": "In our tests on 11 semiconductors with no atom heavier than tellurium, r²SCAN's split-off energies were typically 5% under the measured ones (in Carrier and Wei, arXiv:cond-mat/0403409), while its gaps are usually too narrow, and its spin splittings have had only one test against measurement (Sakano et al., arXiv:1205.3005)."}, "notes": ["The bands, and so the gap, were made self-consistent with spin–orbit coupling, with no atom moved.", "The remaining notes are on the crystal's structure and ground state.", "The gap in r²SCAN+rVV10 is typically 20 to 30% too narrow, by our tests."], "values": {"r²SCAN_gap_without_the_coupling_eV": 2.43, "r²SCAN_gap_with_the_coupling_eV": 2.34, "valence_top_at": "Γ", "conduction_bottom_at": "Γ", "valence_spin_splitting_meV": 0, "valence_spin_splitting_coefficient_α_eV_Å": 0.07, "conduction_spin_splitting_meV": 0, "conduction_spin_splitting_coefficient_α_eV_Å": 0.09}, "structure": {"cell": {"a": 5.656, "b": 5.677, "c": 6.763, "alpha": 113.44, "beta": 113.76, "gamma": 91.06}, "sites": [["Zn", "1a", 0, 0, 0], ["Al", "1a", 0.2241, 0.7376, 0.4853], ["Al", "1a", 0.4845, 0.5175, 0.0025], ["Te", "1a", 0.618, 0.1393, 0.7199], ["Se", "1a", 0.1069, 0.6142, 0.7402], ["Se", "1a", 0.377, 0.3851, 0.2583], ["Se", "1a", 0.8605, 0.882, 0.2575]], "relaxed_in": "r²SCAN+rVV10", "starting_structure": "a calculated one from the Open Quantum Materials Database"}, "ground_state": {"method": "r²SCAN+rVV10", "program": "dft", "energy_above_hull_meV_per_atom": 14, "magnetic_order": "none"}, "notes_on_the_results": {"notes": ["Without the coupling, neither edge is a threefold level that lies clear of the other bands, so no split-off energy is given.", "Spins at the valence edge: the band's two branches lie within 1 meV of each other. Near Γ they part by 2αk, with a linear coefficient α of 0.07 eV Å roughly along [1 1 3], under 0.05 roughly along [3 −2 0], and next to nothing at right angles to both. The spins mix Rashba's pattern with a radial one. Their component along any one axis makes up at most 82% of their squared length, with each direction of k weighted by its splitting squared. Rashba's pattern makes up 85% of the spins' squared length, with the same weights.", "Spins at the conduction edge: the band's two branches lie within 1 meV of each other. Near Γ they part by 2αk, with a linear coefficient α of 0.09 eV Å roughly along [3 3 −2], under 0.05 roughly along [3 −2 1], and next to nothing at right angles to both. The spins mix Rashba's pattern with Dresselhaus's. Their component along any one axis makes up at most 87% of their squared length, with each direction of k weighted by its splitting squared. Rashba's pattern makes up 44% of the spins' squared length, with the same weights."]}, "run_times": {"this_property": ["r²SCAN single point (7 atoms, 4×4×4 k-mesh): 10 s on 4 vCPUs (AMD EPYC).", "r²SCAN single point (7 atoms, 294 k-points): 16 s on 16 vCPUs (AMD EPYC).", "r²SCAN single point with band energies (7 atoms, 4×4×4 k-mesh, bands at 203 k-points): 18 s on 16 vCPUs (AMD EPYC).", "r²SCAN single point with band energies (7 atoms, 4×4×4 k-mesh, bands at 15 k-points): 12 s on 4 vCPUs (AMD EPYC).", "r²SCAN+SOC single point with band energies (7 atoms, 4×4×4 k-mesh, with a search for the band edges over many further k-points): 35 s on 16 vCPUs (AMD EPYC).", "Together these used 20 vCPU-minutes."]}}